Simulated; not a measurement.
{"formula": "TiNi6Zn5", "space_group": "P2/m", "property": "plasma frequency and Fermi velocity", "method": {"name": "r²SCAN", "program": "The DFT code and BoltzTraP2 26.3.1", "known_error": "In our tests on 28 metals, its plasma frequencies missed the measured ones by 13% in the median and were mostly too high, most of all in the magnets Fe and FeSn, at 1.7 and 2.6 times the measured."}, "notes": ["BoltzTraP2 interpolated the bands from 3010 irreducible k-points. The sums over the Fermi surface are at 300 K, without spin–orbit coupling. The plasma frequency is Drude's, unscreened. All electrons are taken to have one mean free path λ, which isn't calculated. Correlations that make electrons heavier are left out."], "structure": {"cell": {"a": 4.237, "b": 5.377, "c": 6.281, "beta": 97.91}, "sites": [["Ti", "1a", 0, 0, 0], ["Ni", "2j", 0.5, 0.2521, 0], ["Ni", "4o", 0.1531, 0.2522, 0.3334], ["Zn", "1b", 0, 0.5, 0], ["Zn", "2m", 0.3492, 0, 0.6655], ["Zn", "2n", 0.3448, 0.5, 0.6693]], "relaxed_in": "r²SCAN", "starting_structure": "a calculated one from the Alexandria database"}, "values": {"plasma_frequency_eV": 3.67, "rms_fermi_velocity_1e5_m_per_s": 4.08, "resistivity_times_mean_free_path_1e-16_ohm_m2": 16.5, "lowest_plasma_frequency_eV": 2.77, "highest_plasma_frequency_eV": 4.77, "resistivity_times_mean_free_path_along_best_axis_1e-16_ohm_m2": 10.4, "resistivity_times_mean_free_path_along_worst_axis_1e-16_ohm_m2": 26.9}, "ground_state": {"method": "r²SCAN", "program": "dft", "energy_above_hull_meV_per_atom": 10, "magnetic_order": "none"}, "notes_on_the_results": {"notes": ["The plasma frequency is 4.77 eV at 18° from the normal to the bc plane, 3.14 at 18° from c and 2.77 along b, with a root mean square of 3.67. On their own k-mesh, these sums have 0.37 states per eV and atom at the Fermi level.", "The resistivity times λ is 10.4 × 10⁻¹⁶ Ω m² at 22° from the normal to the bc plane, 20.9 at 9° from [10−1] and 26.9 along b, with a harmonic mean of 16.5."]}, "run_times": {"this_property": ["r²SCAN single point with band energies, 10 runs (12 atoms, 324 k-points): from 14 s (bands at 545 k-points) to 36 s (bands at 1,003 k-points) on 16 vCPUs (AMD EPYC), summing to 3.8 min.", "BoltzTraP2, band interpolation and Boltzmann transport, 4 runs (12 atoms): from 4 s (7 bands, 158 irreducible k-points) to 51 s (8 bands, 3,010 irreducible k-points) on 4 vCPUs (AMD EPYC), summing to 69 s.", "Together these used 66 vCPU-minutes."]}}